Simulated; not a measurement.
{"material": "amorphous SiO₂/largely crystalline HfO₂ with an oxide layer of 50% Ag and 50% Lu, at 10.9×10¹⁴ cations/cm²", "family": "thinner and thicker dipole layers between amorphous silica and largely crystalline hafnia", "design": {"dopant": "Lu", "codopant": "Ag", "share": 50, "cations": 12}, "added_cations_1e14_per_cm2": {"Ag": 5.44, "Lu": 5.44}, "method": "Learned potentials made this structure. NEP89 quenched the two films, and PET-MAD relaxed them, and then, with every mass set to 25 u, melted the middle of the stack at 5000 K, held it at 3200 K for 4.5 ps, cooled it to 1400 K in 9 ps and then to 100 K, and relaxed it. r²SCAN at 500 eV (PAW, Γ point, dipole correction) then relaxed it for up to 12 steps, towards 0.12 eV/Å. Atoms tagged 0 stayed where the potentials put them, and those tagged 2 moved as one body. The undoped stacks' and crystalline oxides' values were calculated beforehand in the DFT code, with the same PAW files. A threshold shift is the vacuum step of a blank, which is the same stack with a layer of HfO₂, less this stack's. The blank's layer has as many cations as this one. What HSE06 adds to the blank is taken from a blank with eight. No cell was tested for whether bonds still join the silica to the hafnia.", "check_against_measurements": "At this dose the method failed its check. With La, Al and Y, mean shifts from the blank were 0.37 V off, where predicting no shift gives 0.29, though the three came out in the measured order. From the stack with no layer, which wasn't the check's zero, they were 0.20 V off. The measured values were interpolated or scaled from other doses, and the other elements and quantities are unchecked at this one. No measured shift was compared for Ag. No measured shift was compared for Lu.", "limits": "There is no silicon channel, gate metal or fixed charge, and the layer was put at the interface by hand. The potentials have no explicit long-range electrostatics. PET-MAD's energies favour large dipoles more than r²SCAN's do, so it probably exaggerates differences between layers. The slab's free faces can set its gap. The melt's height is fixed by an assumed volume for each oxide, which the added thickness mostly repeats.", "note": "This is one small glass. Its step scatters from glass to glass by 0.6 to 1.2 V, depending on the layer, so only the mean of many is a prediction. A state's shares are as the DFT code divides it among the atoms, and another division would give other shares.", "zero_of_the_shifts": "The blank only adds HfO₂ to HfO₂, which should shift nothing, yet its vacuum step lies 0.41 ± 0.05 V from that of the stack with no layer, for an unknown cause. So the zero of these shifts is unsure by about that much, and those from the blank were mostly more negative than the measured ones.", "threshold_shift_of_all_cells_V": {"mean": -1.001, "standard_error": 0.092, "cells": 122, "mean_from_the_stack_with_no_layer": -0.573}, "r2SCAN": {"vacuum_step_hafnia_less_silica_eV": 1.732, "slab_gap_eV": 0.795, "highest_filled_state_shares": {"O": 0.59, "Si": 0.0, "Hf": 0.03, "Lu": 0.03, "Ag": 0.35}, "lowest_empty_state_shares": {"O": 0.45, "Si": 0.51, "Hf": 0.0, "Lu": 0.0, "Ag": 0.03}, "threshold_shift_V": -3.525, "largest_force_left_eV_per_angstrom": 0.52, "dopants": {"Ag": {"effective_coordination_number": 2.78, "oxygen_bond_angstrom": 2.291, "share_of_its_oxygens_on_Si": 0.24, "share_of_its_oxygens_on_Hf": 0.76}, "Lu": {"effective_coordination_number": 4.99, "oxygen_bond_angstrom": 2.185, "share_of_its_oxygens_on_Si": 0.14, "share_of_its_oxygens_on_Hf": 0.86}}, "Si_O_Si_bridges": 42, "oxygens_on_one_Si": 11, "O_O_bonds": 0}, "structure_from_the_learned_potentials": {"cell_angstrom": [10.5, 10.5, 30.0], "elements": "O O O O O O Si Si Si O O O Si O Si Si Si Si O O O O O Si O O O Si O O Si O O O Si O O O Si O O Si O O O O O Si Si O Si O O O O O Si O O Si O Si O Si Si Si O O Si O O O O Hf Hf O Hf Hf O O Hf O O O Hf O O O O O O O Hf O Hf O O O O O Hf Hf O O O Hf Hf Hf O Hf O Hf O O O Hf O Hf O O O O O Hf O O O O O Hf O O Hf O Hf O O O Hf O O Hf Hf O Lu O O O O O Lu O O O Lu Lu Ag Ag Lu O Ag O O Ag Ag O Lu Ag", "tags": "110011000000110100011000011101011011011011000001000010111000010101010111122221121222212121222121212221222112111121121212212111122212111111112212111111111111111111111111", "positions_angstrom": [[0.435, 5.787, 12.311], [2.868, 5.895, 10.953], [2.245, 6.961, 6.061], [9.739, 0.756, 5.275], [3.298, 9.558, 12.293], [6.466, 10.234, 10.572], [4.377, 3.445, 6.843], [8.325, 4.834, 6.623], [2.793, 5.748, 6.99], [3.972, 4.904, 6.21], [1.731, 2.239, 8.913], [9.006, 8.667, 5.602], [3.035, 5.316, 14.655], [1.331, 3.804, 10.918], [6.05, 4.673, 8.851], [7.58, 0.35, 11.565], [5.438, 9.182, 6.679], [8.047, 7.608, 6.4], [8.058, 1.578, 7.046], [2.652, 1.663, 11.495], [2.779, 7.592, 17.053], [2.16, 9.079, 7.812], [0.265, 2.458, 6.851], [9.608, 6.411, 8.634], [4.755, 3.789, 8.403], [6.96, 3.982, 9.975], [1.9, 9.27, 14.813], [10.461, 10.285, 11.132], [3.973, 8.956, 6.004], [10.106, 3.199, 16.188], [6.451, 1.424, 6.923], [7.677, 1.971, 11.516], [3.22, 2.426, 15.431], [10.213, 9.863, 7.482], [9.347, 5.889, 11.809], [0.2, 1.379, 10.891], [1.187, 9.284, 5.404], [5.387, 5.942, 9.74], [3.756, 0.438, 11.592], [9.506, 5.06, 7.736], [9.382, 6.173, 10.207], [1.778, 4.971, 11.917], [5.422, 9.258, 8.322], [1.712, 4.614, 7.462], [3.032, 2.526, 6.729], [6.487, 8.022, 6.273], [5.645, 2.652, 6.211], [3.811, 6.069, 9.729], [9.346, 2.083, 6.185], [3.34, 6.514, 8.302], [2.411, 8.58, 6.276], [6.914, 4.845, 7.47], [4.025, 0.2, 9.999], [8.411, 7.38, 8.008], [0.7, 9.453, 9.953], [8.886, 10.126, 10.925], [1.502, 2.235, 10.524], [0.404, 7.352, 8.405], [8.251, 6.157, 5.686], [1.647, 2.975, 7.484], [6.047, 0.08, 6.12], [0.498, 9.849, 14.2], [5.942, 1.275, 8.456], [7.331, 3.542, 11.514], [10.173, 9.781, 5.861], [5.474, 0.001, 9.349], [8.738, 3.546, 5.702], [7.543, 10.327, 13.089], [0.667, 8.96, 8.426], [6.125, 3.911, 12.542], [0.422, 9.712, 12.558], [4.93, 1.061, 12.463], [4.472, 4.636, 15.02], [2.009, 4.408, 23.193], [9.006, 4.401, 23.199], [0.257, 0.266, 22.901], [0.263, 6.991, 24.294], [8.132, 0.546, 19.182], [0.224, 8.58, 18.162], [7.26, 5.517, 22.914], [0.243, 8.589, 20.255], [7.26, 0.268, 22.908], [5.512, 5.847, 24.725], [0.242, 2.988, 22.71], [3.759, 1.738, 24.294], [1.549, 0.656, 17.134], [2.007, 0.598, 24.711], [5.761, 8.12, 13.47], [5.506, 3.036, 24.678], [1.536, 6.956, 19.898], [2.018, 8.291, 24.657], [3.776, 8.24, 22.706], [0.254, 1.739, 24.293], [6.469, 10.138, 18.572], [3.767, 6.993, 24.294], [5.387, 7.011, 20.014], [9.013, 8.288, 24.671], [3.42, 1.757, 20.095], [2.013, 5.851, 24.717], [2.001, 3.038, 24.66], [5.513, 9.653, 23.19], [0.245, 5.399, 20.538], [9.009, 0.593, 24.719], [3.762, 0.268, 22.899], [5.517, 8.289, 24.669], [7.358, 6.933, 20.046], [7.377, 3.416, 20.56], [5.512, 4.402, 23.202], [8.519, 2.549, 18.958], [1.291, 2.076, 15.887], [3.674, 9.588, 18.764], [7.74, 8.522, 13.831], [5.504, 0.593, 24.717], [9.702, 9.037, 14.794], [8.576, 0.086, 17.226], [7.256, 1.739, 24.301], [5.621, 4.226, 21.077], [9.008, 9.652, 23.192], [7.284, 8.686, 15.721], [9.016, 5.846, 24.723], [3.767, 2.989, 22.713], [4.011, 4.232, 18.208], [3.764, 5.515, 22.909], [3.828, 8.682, 13.996], [1.868, 9.48, 21.036], [7.894, 7.87, 18.459], [0.14, 4.873, 18.663], [9.0, 3.036, 24.677], [7.255, 2.986, 22.716], [2.011, 9.657, 23.186], [9.226, 9.983, 20.527], [0.259, 5.514, 22.908], [4.912, 0.54, 19.635], [7.532, 5.123, 19.32], [8.995, 8.503, 16.951], [9.431, 7.025, 20.654], [6.786, 4.114, 16.766], [6.066, 1.927, 15.205], [2.771, 9.544, 17.014], [5.191, 9.669, 21.071], [0.257, 8.238, 22.708], [7.265, 6.993, 24.3], [4.929, 3.276, 16.765], [7.266, 8.237, 22.711], [6.21, 0.071, 16.505], [0.454, 0.957, 14.491], [5.015, 1.534, 17.686], [3.253, 6.802, 14.041], [2.604, 4.466, 13.2], [4.358, 9.666, 15.714], [3.73, 3.758, 20.286], [8.599, 6.968, 12.726], [8.649, 4.413, 11.987], [1.852, 5.168, 15.72], [8.771, 4.29, 17.668], [3.698, 8.21, 20.517], [4.42, 6.448, 18.071], [5.774, 6.034, 12.985], [1.071, 6.466, 17.516], [9.598, 6.555, 16.56], [7.303, 4.417, 14.688], [9.129, 4.252, 21.16], [6.627, 1.545, 20.302], [10.11, 5.133, 14.849], [1.49, 1.554, 21.147], [1.913, 4.441, 21.095], [4.692, 2.619, 13.785], [8.378, 1.924, 15.486]]}, "structure_after_r2SCAN": {"cell_angstrom": [10.5, 10.5, 30.0], "elements": "O O O O O O Si Si Si O O O Si O Si Si Si Si O O O O O Si O O O Si O O Si O O O Si O O O Si O O Si O O O O O Si Si O Si O O O O O Si O O Si O Si O Si Si Si O O Si O O O O Hf Hf O Hf Hf O O Hf O O O Hf O O O O O O O Hf O Hf O O O O O Hf Hf O O O Hf Hf Hf O Hf O Hf O O O Hf O Hf O O O O O Hf O O O O O Hf O O Hf O Hf O O O Hf O O Hf Hf O Lu O O O O O Lu O O O Lu Lu Ag Ag Lu O Ag O O Ag Ag O Lu Ag", "tags": "110011000000110100011000011101011011011011000001000010111000010101010111122221121222212121222121212221222112111121121212212111122212111111112212111111111111111111111111", "positions_angstrom": [[0.472, 5.854, 12.227], [2.872, 5.939, 10.903], [2.245, 6.961, 6.061], [9.739, 0.756, 5.275], [3.522, 9.674, 12.495], [6.514, 10.257, 10.523], [4.377, 3.445, 6.843], [8.325, 4.834, 6.623], [2.793, 5.748, 6.99], [3.972, 4.904, 6.21], [1.731, 2.239, 8.913], [9.006, 8.667, 5.602], [3.165, 5.405, 14.46], [1.355, 3.839, 10.871], [6.05, 4.673, 8.851], [7.506, 0.433, 11.614], [5.438, 9.182, 6.679], [8.047, 7.608, 6.4], [8.058, 1.578, 7.046], [2.51, 1.549, 11.464], [3.215, 7.911, 16.308], [2.16, 9.079, 7.812], [0.265, 2.458, 6.851], [9.608, 6.411, 8.634], [4.755, 3.789, 8.403], [7.066, 3.989, 9.871], [1.895, 9.553, 14.783], [10.434, 10.408, 11.092], [3.973, 8.956, 6.004], [10.287, 3.587, 15.85], [6.451, 1.424, 6.923], [7.678, 2.044, 11.502], [3.483, 2.724, 15.244], [10.213, 9.863, 7.482], [9.369, 5.948, 11.8], [0.052, 1.494, 10.724], [1.187, 9.284, 5.404], [5.417, 5.962, 9.694], [3.76, 0.477, 11.602], [9.506, 5.06, 7.736], [9.362, 6.225, 10.194], [1.807, 5.013, 11.862], [5.422, 9.258, 8.322], [1.712, 4.614, 7.462], [3.032, 2.526, 6.729], [6.487, 8.022, 6.273], [5.645, 2.652, 6.211], [3.852, 6.152, 9.732], [9.346, 2.083, 6.185], [3.34, 6.514, 8.302], [2.411, 8.58, 6.276], [6.914, 4.845, 7.47], [4.0, 0.112, 10.007], [8.411, 7.38, 8.008], [0.608, 9.504, 9.918], [8.862, 10.15, 11.13], [1.449, 2.258, 10.512], [0.404, 7.352, 8.405], [8.251, 6.157, 5.686], [1.647, 2.975, 7.484], [6.047, 0.08, 6.12], [0.612, 10.215, 14.053], [5.942, 1.275, 8.456], [7.364, 3.62, 11.446], [10.173, 9.781, 5.861], [5.456, 0.004, 9.361], [8.738, 3.546, 5.702], [7.32, 10.443, 13.127], [0.667, 8.96, 8.426], [6.105, 4.113, 12.312], [0.649, 9.963, 12.435], [4.981, 1.363, 12.118], [4.682, 4.888, 14.736], [2.403, 4.817, 22.832], [9.4, 4.811, 22.838], [0.651, 0.676, 22.54], [0.656, 7.401, 23.933], [8.458, 0.918, 18.864], [0.848, 9.039, 17.728], [7.654, 5.926, 22.553], [0.619, 8.958, 20.012], [7.654, 0.677, 22.547], [5.905, 6.257, 24.364], [0.635, 3.398, 22.349], [4.152, 2.148, 23.933], [1.796, 1.193, 16.978], [2.401, 1.008, 24.35], [5.802, 8.164, 13.694], [5.9, 3.445, 24.317], [1.888, 7.342, 19.461], [2.411, 8.701, 24.296], [4.17, 8.65, 22.344], [0.647, 2.149, 23.932], [6.792, 10.52, 18.22], [4.161, 7.403, 23.932], [5.804, 7.416, 19.611], [9.407, 8.698, 24.31], [3.751, 2.134, 19.739], [2.407, 6.261, 24.356], [2.394, 3.448, 24.299], [5.906, 10.063, 22.828], [0.606, 5.751, 20.191], [9.403, 1.003, 24.358], [4.155, 0.677, 22.538], [5.911, 8.699, 24.308], [7.758, 7.358, 19.86], [7.735, 3.804, 20.234], [5.906, 4.812, 22.84], [8.828, 2.928, 18.618], [1.532, 2.533, 15.662], [3.952, 9.928, 18.456], [7.762, 8.659, 13.841], [5.897, 1.002, 24.356], [9.758, 9.446, 14.557], [9.047, 0.45, 16.988], [7.65, 2.149, 23.94], [6.009, 4.658, 20.718], [9.402, 10.062, 22.831], [7.507, 8.892, 15.722], [9.409, 6.255, 24.362], [4.16, 3.398, 22.351], [4.276, 4.696, 17.912], [4.158, 5.925, 22.548], [3.817, 8.716, 14.269], [2.253, 9.834, 20.694], [8.467, 8.414, 18.39], [0.501, 5.223, 18.313], [9.393, 3.446, 24.316], [7.648, 3.396, 22.355], [2.404, 10.067, 22.824], [9.648, 10.4, 20.185], [0.652, 5.924, 22.547], [5.25, 0.916, 19.324], [7.952, 5.587, 19.042], [9.372, 8.938, 16.741], [9.852, 7.386, 20.429], [7.039, 4.533, 16.517], [6.363, 2.22, 14.93], [2.73, 9.92, 16.928], [5.573, 10.024, 20.711], [0.65, 8.648, 22.347], [7.658, 7.403, 23.939], [5.201, 3.692, 16.544], [7.66, 8.647, 22.35], [6.324, 0.387, 16.189], [0.701, 1.329, 14.289], [5.364, 1.952, 17.423], [3.192, 6.851, 13.784], [2.636, 4.458, 13.111], [4.408, 10.143, 15.579], [4.108, 4.132, 19.986], [8.649, 7.046, 12.717], [8.686, 4.467, 11.946], [2.088, 5.181, 15.632], [9.094, 4.678, 17.387], [4.086, 8.547, 20.185], [4.922, 6.998, 17.579], [5.79, 6.213, 12.875], [1.514, 6.799, 17.219], [10.003, 6.984, 16.36], [7.632, 4.949, 14.498], [9.518, 4.606, 20.8], [6.942, 1.937, 19.974], [10.376, 5.582, 14.661], [1.784, 2.015, 20.736], [2.312, 4.887, 20.734], [4.882, 2.782, 13.62], [8.569, 2.335, 15.212]]}, "run_times": ["melt and quench of 2 cells with the learned potential PET-MAD, 64 runs (168 atoms): 2,308 to 5,326 s each on 4 vCPUs (AMD EPYC, Intel Xeon).", "r²SCAN relaxation, 125 runs (168 atoms): 147 to 1,434 s each on 16 vCPUs (AMD EPYC, Intel Xeon).", "HSE06 single point, 4 runs (168 atoms): 546 to 1,213 s each on 16 vCPUs (AMD EPYC, Intel Xeon)."]}